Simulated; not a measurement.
{"formula": "Be2B24C", "space_group": "C222", "property": "spin–orbit splittings at the band edges", "method": {"name": "r²SCAN with spin–orbit coupling", "program": "dft", "known_error": "In our tests on 11 semiconductors with no atom heavier than tellurium, r²SCAN's split-off energies were typically 5% under the measured ones (in Carrier and Wei, arXiv:cond-mat/0403409), while its gaps are usually too narrow, and its spin splittings have had only one test against measurement (Sakano et al., arXiv:1205.3005)."}, "notes": ["The bands, and so the gap, were made self-consistent with spin–orbit coupling, with no atom moved.", "Coordinates of k are in the reciprocal axes of the conventional cell.", "The remaining notes are on the crystal's structure and ground state.", "The gap in r²SCAN is typically 20 to 30% too narrow, by our tests."], "values": {"r²SCAN_gap_without_the_coupling_eV": 2.71, "r²SCAN_gap_with_the_coupling_eV": 2.71, "valence_top_at": "Γ", "conduction_bottom_at": "zone-boundary point k = (0, 1, 0.5)", "valence_spin_splitting_meV": 0, "valence_spin_splitting_coefficient_α_eV_Å": "under 0.05", "conduction_spin_splitting_meV": 0, "conduction_spin_splitting_coefficient_α_eV_Å": "under 0.05"}, "structure": {"cell": {"a": 12.26, "b": 12.416, "c": 5.053}, "sites": [["Be", "2a", 0, 0, 0], ["Be", "2c", 0.5, 0, 0.5], ["Be", "4k", 0.25, 0.25, 0.645], ["B", "8l", 0.0053, 0.252, 0.3341], ["B", "8l", 0.0443, 0.1362, 0.1506], ["B", "8l", 0.044, 0.3696, 0.1561], ["B", "8l", 0.0959, 0.1817, 0.8363], ["B", "8l", 0.0957, 0.3251, 0.8392], ["B", "8l", 0.1279, 0.0439, 0.3443], ["B", "8l", 0.1293, 0.2519, 0.1293], ["B", "8l", 0.135, 0.4555, 0.3484], ["B", "8l", 0.1731, 0.0927, 0.6626], ["B", "8l", 0.1802, 0.4075, 0.6658], ["B", "8l", 0.2477, 0.0054, 0.1647], ["B", "8l", 0.2478, 0.1258, 0.375], ["C", "4k", 0.25, 0.25, 0.2649]], "relaxed_in": "r²SCAN", "starting_structure": "a guess, made by putting other elements into another crystal's structure, and relaxing or resizing it with learned potentials"}, "ground_state": {"method": "r²SCAN", "program": "dft", "energy_above_hull_meV_per_atom": 0, "magnetic_order": "none"}, "notes_on_the_results": {"notes": ["Without the coupling, the conduction edge at the zone-boundary point k = (0, 1, 0.5) has three levels within 47 meV. With it, the second pair of levels there lies 36 meV higher than the first, and the third 47 meV higher. The closest fit to one threefold level has a split-off energy of under 1 meV. That doesn't count as a value, since unrelated levels can fit so small an energy by chance.", "Without the coupling, the valence edge isn't a threefold level that lies clear of the other bands, so it gets no split-off energy.", "Spins at the valence edge: the band's two branches lie within 1 meV of each other. Near Γ they have no splitting that is linear in k, or one with a coefficient under 0.05 eV Å.", "Spins at the conduction edge: the band's two branches lie within 1 meV of each other. Near the zone-boundary point k = (0, 1, 0.5) they have no splitting that is linear in k, or one with a coefficient under 0.05 eV Å.", "The remaining notes are on the crystal's structure and ground state.", "The crystal's relaxation began in space group C2 with 54 atoms in the primitive cell, and ended within 0.03 Å of the higher symmetry of space group C222."]}, "run_times": {"this_property": ["r²SCAN+SOC single point with band energies (54 atoms, 24 k-points, with a search for the band edges over many further k-points): 2.3 min on 16 vCPUs (Intel Xeon)."]}}